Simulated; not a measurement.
{"formula": "RbPuF5", "space_group": "P-1", "property": "magnetic ground state among collinear orders", "method": {"name": "r²SCAN+U (U = 1 eV on Pu)", "program": "dft", "known_error": "Our tests don't give its error for the magnetic order of a compound of Np or Pu, and it can choose the wrong order, or give one to a crystal that really has none."}, "notes": ["The moments are spins alone, and a site's is that within a sphere whose radius is about 0.4 of its atom's shortest bond.", "A label such as Pu2 counts that element's sites, in the structure's order.", "The values with spin–orbit coupling rest on a further run, with no atom moved and the spins started along c. All the others leave it out. A small change in an actinide's spin doesn't show that the coupling matters little.", "The moments on plutonium are the spins alone, without the orbital moment, which opposes the spin and is usually as large or larger. The real moments on plutonium, and their order, may be quite different, or they may vanish."], "caution": "Some of these results are doubtful; see the notes after them.", "structure": {"cell": {"a": 3.956, "b": 7.04, "c": 8.691, "alpha": 84.28, "beta": 89.63, "gamma": 76.9}, "sites": [["Rb", "2i", 0.302, 0.4843, 0.2453], ["Pu", "1a", 0, 0, 0], ["Pu", "1b", 0, 0, 0.5], ["F", "2i", 0.0405, 0.8929, 0.2577], ["F", "2i", 0.1154, 0.7195, 0.9069], ["F", "2i", 0.1343, 0.6852, 0.5409], ["F", "2i", 0.4355, 0.1626, 0.9291], ["F", "2i", 0.462, 0.0901, 0.3729]], "relaxed_in": "r²SCAN+U (U = 1 eV on Pu)", "starting_structure": "a calculated one from the Alexandria database"}, "values": {"magnetic_order": "ferromagnetic", "kind_of_order_is_decided_in_this_method": false, "net_moment_μB_per_formula_unit": 4.0, "magnetisation_T": 0.4, "site_moments_μB": {"Pu2": 3.5, "Pu1": 3.51}, "with_spin_orbit": {"sizes_of_spin_moments_μB": {"Pu": 3.36}, "net_spin_moment_μB_per_formula_unit": 3.86}, "without_it_on_the_same_k_points": {"sizes_of_spin_moments_μB": {"Pu": 3.51}, "net_spin_moment_μB_per_formula_unit": 4.0}, "list_of_orders": [{"order": "spins opposed in none of the Pu2–Pu2 pairs at 3.96 Å, none of the Pu1–Pu2 pairs at 4.35 Å and all of the Pu2–Pu2 pairs at 7.04 Å", "energy_meV_per_magnetic_atom": -31}, {"order": "spins opposed in none of the Pu2–Pu2 pairs at 3.96 Å, half of the Pu1–Pu2 pairs at 4.35 Å and none of the Pu2–Pu2 pairs at 7.04 Å", "energy_meV_per_magnetic_atom": -30}, {"order": "spins opposed in all of the Pu2–Pu2 pairs at 3.96 Å, none of the Pu1–Pu2 pairs at 4.35 Å and all of the Pu2–Pu2 pairs at 7.04 Å", "energy_meV_per_magnetic_atom": -29}, {"order": "spins opposed in none of the Pu2–Pu2 pairs at 3.96 Å, all of the Pu1–Pu2 pairs at 4.35 Å and all of the Pu2–Pu2 pairs at 7.04 Å", "energy_meV_per_magnetic_atom": -29}, {"order": "parallel spins", "energy_meV_per_magnetic_atom": 0}]}, "ground_state": {"method": "r²SCAN+U", "program": "dft", "energy_above_hull_meV_per_atom": 16}, "notes_on_the_results": {"notes": ["By their coarse meshes of k-points, the list's energies can be several meV off.", "The crystal's relaxation began in space group C2/c with 14 atoms in the primitive cell, and didn't keep that symmetry.", "The magnetic order is undecided, since the lowest states are too close to rank with confidence. One of them has opposed spins and no net moment, and the values are for another. The pairs that F bridges at over 140° are Pu–F–Pu at 4.35 Å (143°).", "This is the lowest state found from 19 collinear starts. The list's distances and energies, per Pu, are from rougher runs with fewer k-points, on the structure relaxed from parallel spins. With the full k-points, and relaxed only where that promised a gain, the best other state lies within 0.1 meV per Pu of it. The list leaves out further states, from −29 up.", "The rougher runs and the final ones disagree by far more than their k-points explain, so they probably reached different fillings of the orbitals. So the differences from parallel spins in the list aren't couplings of the spins, and the order is in doubt.", "The electrons with a U may settle in several states, and this is the lowest that a search found in this cell. The orbitals with a U have less symmetry than the starting structure, and the atoms were free to follow. An order of f orbitals can distort a crystal far more here than it really does."]}}